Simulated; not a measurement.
{"formula": "Rb2In2Sb2O", "space_group": "C2/m", "property": "Bader charges", "method": {"name": "r²SCAN+rVV10, with Bader's analysis of the density", "program": "our DFT code", "known_error": "In our tests on over 100 crystals, our DFT code's and VASP's mean charges of an element differed by 0.01 e in the median, and by about 0.3 e at most, in perchlorates, where our DFT code's match a calculation with all the electrons."}, "notes": ["A Bader charge is not an oxidation state: in a salt it's usually smaller, and in an alloy it also counts how the atoms share the space.", "Our own script averages the atoms' charges, and gives any maximum of the density on a bond between two like atoms of a non-metal or metalloid to those atoms.", "The values leave out spin–orbit coupling.", "The remaining notes are on the crystal's structure and ground state.", "The gap of an oxide of Zn, Cd, In or tetravalent Sn in r²SCAN+rVV10 is often half the real one.", "With spin–orbit coupling a gap in r²SCAN+rVV10 is usually too narrow, so it needn't be nearer the real one than the gap without."], "structure": {"cell": {"a": 13.444, "b": 4.54, "c": 8.191, "beta": 121.15}, "sites": [["Rb", "4i", 0.4557, 0, 0.7126], ["In", "4i", 0.1727, 0, 0.0678], ["Sb", "4i", 0.1909, 0, 0.7254], ["O", "2a", 0, 0, 0]], "relaxed_in": "r²SCAN+rVV10", "starting_structure": "a calculated one from the Alexandria database"}, "values": {"mean_charges_e": {"Rb": 0.78, "In": 0.77, "Sb": -0.87, "O": -1.34}, "mean_basin_volumes_Å3": {"Rb": 28.1, "In": 23.2, "Sb": 46.4, "O": 18.5}}, "ground_state": {"method": "r²SCAN+rVV10", "program": "our DFT code", "energy_above_hull_meV_per_atom": 26, "magnetic_order": "none"}, "run_times": {"this_property": ["Our DFT code, r²SCAN+rVV10 single point with Bader charges (7 atoms, 192 k-points): 49 s on 4 vCPUs (Intel Xeon)."]}}